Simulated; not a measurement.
{"property": "how strain changes a hop's barrier", "host": "4H-SiC", "formula": "SiC", "defect": "an interstitial Be", "symbol": "Be_i", "method": "Plane-wave PAW DFT, in a supercell of 160 sites with one k-point away from Γ, Gaussian smearing of 0.01 eV and no symmetry, at 0 K and without vibrations, dispersion or spin–orbit coupling. The starts are the lowest form and the highest saddle of the lowest path for long-range travel that a search with elastic bands had found in r²SCAN, without strain and with an older build. r²SCAN relaxed the atoms to 0.005 eV/Å without strain, and to 0.01 at each strain of the series. The saddle, to twice those forces, came from a minimum-mode search that tested its curvature and order once but not its ends, and was mostly followed by relaxations across that mode and our own Newton steps along it. HSE06 and PBEsol each moved the atoms again, without strain. Each method has its own lattice and elastic constants, and its cutoff's middle is 450 eV in r²SCAN, 390 eV in HSE06 and 390 eV in PBEsol. Each relaxed cell was searched for lower electronic states. A strained one starts from the unstrained structure and magnetic order, so another form may come lower under strain. Dipoles come from the stress less the perfect supercell's, averaged over the defect's own symmetry. Charged formation energies have Kumagai and Oba's correction, with r²SCAN's static permittivity and its slope in the strain. Their dipoles take the band edge's own slope, in place of the program's estimated offset. A barrier is a plain difference of energies.", "known_error": "This kind missed its check against measurements. The main methods missed five measured migration volumes, all small, by 93% of their mean size on average. Only one was in a host with a gap, germanium, where r²SCAN has the right sign but over twice the size. No saddle's anisotropy was checked. A migration volume can depend on the supercell's size, mostly in oxides and Ge. In r²SCAN a larger supercell changed 13 of 77 migration volumes by over 10% and 0.5 Å³, with a median of 19% among those. Ten of them were among the 32 in oxides, and two among the five in Ge.", "definitions": "Strain and stress are positive in tension. The conventional cell's a lies along x and its b in the plane of x and y, and tensors are listed as xx, yy, zz, yz, xz and xy. The elastic dipole is minus the formation energy's slope in the strain, with the atoms' chemical potentials fixed. The relaxation volume is that energy's slope in the pressure, where 1 Å³ is 6.24 meV/GPa. It's the crystal's change of volume at a fixed number of sites. An atom's listed neighbours are only its nearest, and may leave out bonds that are over about a tenth longer. A charged defect's values depend on where its electrons go, and have the Fermi level tied to the valence band's top unless they name the conduction band. Where a strain splits either edge, dipoles and slopes take its mean. The barrier is the saddle's energy over the lowest form's, which needn't lie beside it, and leaves out the defect's formation. The migration dipole is the saddle's less the mean over the lowest form's orientations, and a positive migration volume means that pressure raises the barrier. Under biaxial strain the crystal is a film on the named plane with a free face, and under uniaxial stress a bar along the named direction with free sides, both by linear elasticity. Slopes are for the printed orientation under each equivalent plane or direction. The series takes at each sign the one that lowers the energy most, as if the defect could turn, and does so for the form and the saddle separately, so it gives the easiest copy of this hop, which needn't be enough for long-range travel. The barrier's slopes hold only while a strain splits the lowest form's orientations by less than kT.", "notes": ["This charge needn't be the stable one at a given Fermi level.", "Without strain, one such path runs only within one plane, or any equivalent one, and the search found none as low that spreads further."], "host_crystal": {"space_group": "P6_3mc", "a_b_c_Å": {"r²SCAN": [3.078, 3.078, 10.077], "HSE06": [3.073, 3.073, 10.056], "PBEsol": [3.078, 3.078, 10.075]}, "volume_per_atom_Å3": {"r²SCAN": 10.33, "HSE06": 10.28, "PBEsol": 10.33}, "bulk_modulus_GPa": {"r²SCAN": 227, "HSE06": 233, "PBEsol": 222}, "elastic_constants_in_r²SCAN_GPa": {"C11": 524, "C12": 108, "C13": 51, "C33": 573, "C44": 172, "C66": 208}, "band_gap_eV": {"r²SCAN": 2.61, "HSE06": 3.15, "PBEsol": 2.12}, "gap_under_pressure_meV_per_GPa": {"r²SCAN": 2.2, "HSE06": 2.4, "PBEsol": 1.1}}, "lowest_form": {"charge": 2, "net_spin_μB": 0, "structure_in_r²SCAN": {"point_group_within_0.1_Å": "3m", "in_words": "One Be lies between the sites, with 4 C at 1.83 Å.", "nearest_atoms_Å": ["Be 0.00 0.00 0.00", "C 1.49 0.86 0.61", "C 0.00 0.00 -1.83", "C 0.00 -1.72 0.61", "C -1.49 0.86 0.61"]}, "Bader_charges_and_volumes_in_r²SCAN": "Be +1.70 e and 1.4 Å³; the perfect host's C -2.89 e and 16.4 Å³; the perfect host's Si +2.89 e and 4.2 Å³", "elastic_dipole_eV": {"r²SCAN": [7.6, 7.6, -1.5, 0.0, 0.0, 0.0], "HSE06": [7.1, 7.1, -1.8, 0.0, 0.0, 0.0], "PBEsol": [7.8, 7.8, -1.7, 0.0, 0.0, 0.0]}, "relaxation_volume_Å3": {"r²SCAN": 3.2, "HSE06": 2.8, "PBEsol": 3.3}, "relaxation_volume_with_the_Fermi_level_at_the_conduction_band_Å3": {"r²SCAN": 3.9, "HSE06": 3.6, "PBEsol": 3.7}}, "saddle": {"charge": 2, "net_spin_μB": 0, "structure_in_r²SCAN": {"point_group_within_0.1_Å": "m", "in_words": "One Be lies between the sites, with 3 C at 1.67 to 1.76 Å and 3 Si at 1.94 to 2.07 Å. The host's other largest moves are Si by 0.31 Å.", "nearest_atoms_Å": ["Be 0.00 0.00 0.00", "C 0.00 -0.49 -1.60", "C -1.48 0.33 0.90", "C 1.48 0.33 0.90", "Si 0.00 -0.68 1.82", "Si 1.70 0.41 -1.10", "Si -1.70 0.41 -1.10"]}, "Bader_charges_and_volumes_in_r²SCAN": "Be +1.67 e and 1.4 Å³", "elastic_dipole_eV": {"r²SCAN": [10.1, 8.7, 6.0, -3.3, 0.0, 0.0], "HSE06": [9.6, 8.0, 5.8, -3.2, 0.0, 0.0], "PBEsol": [10.2, 8.5, 5.6, -2.9, 0.0, 0.0]}, "relaxation_volume_Å3": {"r²SCAN": 5.8, "HSE06": 5.4, "PBEsol": 5.8}, "relaxation_volume_with_the_Fermi_level_at_the_conduction_band_Å3": {"r²SCAN": 6.6, "HSE06": 6.1, "PBEsol": 6.2}}, "hop": {"largest_moves_between_its_ends": "Be by (0.0, -1.8, -0.6) Å", "barrier_eV": {"r²SCAN": 1.93, "HSE06": 2.0, "PBEsol": 1.89}, "migration_dipole_eV": {"r²SCAN": [2.5, 1.1, 7.5, -3.3, 0.0, 0.0], "HSE06": [2.5, 0.9, 7.6, -3.2, 0.0, 0.0], "PBEsol": [2.3, 0.7, 7.3, -2.9, 0.0, 0.0]}, "migration_volume_Å3": {"r²SCAN": 2.6, "HSE06": 2.5, "PBEsol": 2.5}, "slopes_of_the_barrier": {"meV_per_%_of_biaxial_strain": {"(0 0 1)": {"r²SCAN": -23, "HSE06": -18, "PBEsol": -15}}, "meV_per_%_of_strain_under_uniaxial_stress": {"[1 0 0]": {"r²SCAN": -18, "HSE06": -17, "PBEsol": -16}, "[1 1 0], [0 1 0]": {"r²SCAN": -5, "HSE06": -3, "PBEsol": -1}}}, "classical_rates_with_an_assumed_prefactor_of_1e13_per_s": {"at_400_°C": {"log10_of_hops_per_s": {"r²SCAN": -1.5, "HSE06": -1.9, "PBEsol": -1.1}, "factor_at_1_GPa_of_pressure": {"r²SCAN": 0.75, "HSE06": 0.76, "PBEsol": 0.76}, "range_of_the_methods_in_decades": 0.8}, "at_1000_°C": {"log10_of_hops_per_s": {"r²SCAN": 5.3, "HSE06": 5.1, "PBEsol": 5.5}, "factor_at_1_GPa_of_pressure": {"r²SCAN": 0.86, "HSE06": 0.87, "PBEsol": 0.87}, "range_of_the_methods_in_decades": 0.4}}}, "agreement_of_the_methods": "Each of the defect's volumes and slopes has 3 methods. Of the 7 that aren't close to zero, they agree on every sign, and their range is a median 8% of the largest size.", "series_in_r²SCAN": {"hydrostatic_pressure": {"volume_change_%": [-1.5, 0.0, 1.5], "pressure_GPa": [3.51, 0.0, -3.3], "lowest_form": {"mean_distance_from_Be_to_its_4_nearest_C_Å": [1.818, 1.827, 1.836]}, "saddle": {"mean_distance_from_Be_to_its_3_nearest_C_Å": [1.723, 1.732, 1.741]}, "barrier_eV": [1.991, 1.934, 1.879]}, "biaxial_strain_on_(0 0 1)": {"strain_%": [-2.0, -1.0, 0.0, 1.0, 2.0], "stress_GPa": [-13.58, -6.51, 0.0, 5.98, 11.45], "volume_change_per_unit_strain": 1.82, "lowest_form": {"mean_distance_from_Be_to_its_4_nearest_C_Å": [1.806, 1.817, 1.827, 1.838, 1.848]}, "saddle": {"mean_distance_from_Be_to_its_3_nearest_C_Å": [1.712, 1.721, 1.732, 1.746, 1.765]}, "barrier_eV": [1.989, 1.959, 1.934, 1.915, 1.904]}, "uniaxial_stress_along_[1 0 0]_unless_another_is_named": {"strain_%": [-1.0, 0.0, 1.0], "stress_GPa": [-5.12, 0.0, 4.86], "volume_change_per_unit_strain": 0.73, "lowest_form": {"mean_distance_from_Be_to_its_4_nearest_C_Å": [1.823, 1.827, 1.831]}, "saddle": {"direction": ["[1 1 0]", null, "[1 0 0]"], "mean_distance_from_Be_to_its_3_nearest_C_Å": [1.729, 1.732, 1.741]}, "barrier_eV": [1.938, 1.934, 1.917]}}, "run_times": ["r²SCAN relaxation and search for lower states of the perfect supercell, in the DFT code (160 atoms): 68 s on 8 vCPUs (AMD EPYC).", "r²SCAN relaxation and search for lower states, in the DFT code (161 atoms): 87 s on 8 vCPUs (AMD EPYC).", "r²SCAN relaxations and searches for lower states under strain of the perfect supercell, in the DFT code, 4 runs (160 atoms): 89 to 167 s each on 8 vCPUs (AMD EPYC).", "r²SCAN relaxations and searches for lower states under strain, in the DFT code (161 atoms): 514 s on 8 vCPUs (Intel Xeon).", "r²SCAN saddle search and search for lower states, in the DFT code (161 atoms): 623 s on 8 vCPUs (Intel Xeon).", "r²SCAN saddle searches and searches for lower states under strain, in the DFT code (161 atoms): 1,007 s on 8 vCPUs (Intel Xeon).", "HSE06 relaxation and search for lower states of the perfect supercell, in the DFT code (160 atoms): 23 s on one H100.", "HSE06 relaxation and search for lower states, in the DFT code (161 atoms): 20 s on one H200.", "HSE06 saddle search and search for lower states, in the DFT code (161 atoms): 17 s on one H200.", "PBEsol relaxation and search for lower states of the perfect supercell, in the DFT code (160 atoms): 33 s on 8 vCPUs (AMD EPYC).", "PBEsol relaxation and search for lower states, in the DFT code (161 atoms): 31 s on 8 vCPUs (AMD EPYC).", "PBEsol saddle search and search for lower states, in the DFT code (161 atoms): 41 s on 8 vCPUs (AMD EPYC)."]}